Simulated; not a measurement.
{"formula": "Y2ZnIn2", "space_group": "C2/m", "property": "Bader charges", "method": {"name": "r²SCAN, with Bader's analysis of the density", "program": "our DFT code", "known_error": "In our tests on over 100 crystals, our DFT code's and VASP's mean charges of an element differed by 0.01 e in the median, and by about 0.3 e at most, in perchlorates, where our DFT code's match a calculation with all the electrons."}, "notes": ["Sites are numbered by element in the order of the structure's list, and are given only where an element's atoms differ by 0.05 e or more.", "A Bader charge is not an oxidation state: in a salt it's usually smaller, and in an alloy it also counts how the atoms share the space.", "Our own script averages the atoms' charges, and gives any maximum of the density on a bond between two like atoms of a non-metal or metalloid to those atoms.", "Electrons between the atoms, as in an electride, count as an atom's unless the density has a maximum there."], "caution": "The crystal's structure or ground state is in some doubt; see the notes after the results.", "values": {"mean_charges_e": {"Y": 1.55, "Zn": -0.67, "In": -1.21}, "charges_of_unlike_sites_e": {"In1": -0.81, "In2": -1.61}, "mean_basin_volumes_Å3": {"Y": 18.5, "Zn": 22.1, "In": 32.3}}, "structure": {"cell": {"a": 11.104, "b": 4.582, "c": 10.906, "beta": 116.89}, "sites": [["Y", "4i", 0.0124, 0, 0.3307], ["Y", "4i", 0.1812, 0, 0.0994], ["Zn", "4i", 0.2786, 0, 0.6632], ["In", "4i", 0.3523, 0, 0.4353], ["In", "4i", 0.4748, 0, 0.1196]], "relaxed_in": "r²SCAN", "starting_structure": "a calculated one from the Alexandria database"}, "ground_state": {"method": "r²SCAN", "program": "our DFT code", "energy_above_hull_meV_per_atom": 33, "magnetic_order": "ferromagnetic"}, "notes_on_the_results": {"notes": ["The remaining notes are on the crystal's structure and ground state.", "DFT often gives a metal weak moments that the real one lacks, so this one's may not be real."]}, "run_times": {"this_property": ["Our DFT code, r²SCAN single point with Bader charges (10 atoms, 450 k-points, spin-polarised): 70 s on 16 vCPUs (AMD EPYC)."]}}